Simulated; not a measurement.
{"formula": "BiI3", "space_group": "R-3", "property": "relaxed structure and ground state", "method": {"name": "revPBE+D3", "program": "dft", "in_general": "The crystal is relaxed with density functional theory in a plane-wave PAW code, using revPBE+D3, with spin. That is revPBE, a GGA functional, with the D3(BJ) correction for dispersion forces. DFT starts from a learned potential's guess (PET-MAD or PET-OMat) where that lies near the starting structure, and from the starting structure too where the guess goes far. A few collinear magnetic orders are tried wherever a moment survives, and the relaxation keeps the starting symmetry unless such an order lowers it. All this is at 0 K, for perfectly ordered crystals, without zero-point energy, spin–orbit coupling or a Hubbard U.", "caveats": ["Spin–orbit coupling, which is left out, may narrow this gap. In our tests on 266 insulators with bismuth, pooled over methods from PBE and r²SCAN to hybrids and G₀W₀, it took 0.45 eV off the gap in the median, and up to 1.7."]}, "structure": {"cell": {"a": 7.457, "c": 20.425}, "sites": [["Bi", "6c", 0, 0, 0.1667], ["I", "18f", -0.0057, 0.3345, 0.9217]], "relaxed_in": "revPBE+D3", "starting_structure": "a measured one from the Crystallography Open Database", "before_relaxation": {"space_group": "R-3", "cell": {"a": 7.516, "c": 20.718}, "sites": [["Bi", "6c", 0, 0, 0.1667], ["I", "18f", 0.002, 0.3415, 0.9195]]}}, "values": {"volume_Å3_per_atom": 40.98, "density_g_per_cm3": 5.97, "formation_energy_eV_per_atom": -0.445, "band_gap_eV": 2.38, "least_direct_gap_eV": 2.4, "magnetic_order": "none"}, "measured": ["Measured at an unlisted temperature: a = 7.516 Å and c = 20.718 Å (Zeitschrift für Kristallographie 123, 67, 1966; COD 8104287). The relaxed volume is 3.0% smaller. In the measured cell, the relaxed fractional coordinates put every atom within 0.08 Å of its measured place."], "notes_on_the_results": {"notes": ["Relaxed BiI₃: space group R-3, 8 atoms in the primitive cell, 40.98 Å³ per atom, 5.97 g/cm³", "Neighbours: Bi has 6 I (3 at 3.09 and 3 at 3.10 Å) [BiI₆ octahedron]. I has 2 Bi at 3.09 and 3.10 Å (88° apart).", "The strongest bonds, judged by their lengths, form layers, and the shortest contact between those is I–I at 4.01 Å.", "Formation energy: −0.445 eV per atom, from rhombohedral Bi (space group R-3m) and solid I₂ (space group Cmce).", "Magnetism: no moments survive from a start with parallel spins.", "Band gap (revPBE+D3): 2.38 eV, indirect, from a point near k = (0.07, 0.08, 0.73) to a point near k = (0, 0, 1). At their nearest, the two edges' k-points lie 0.15 Å⁻¹ apart. The least direct gap is 2.40 eV, at a point near k = (0, 0, 0.87). Spin–orbit coupling, which is left out, may narrow this gap. In our tests on 266 insulators with bismuth, pooled over methods from PBE and r²SCAN to hybrids and G₀W₀, it took 0.45 eV off the gap in the median, and up to 1.7. Here k is in the reciprocal axes of the conventional cell."]}, "run_times": {"this_calculation": ["revPBE+D3 single point (8 atoms, 3×3×3 k-mesh, spin-polarised): 6 s on 4 vCPUs (AMD EPYC).", "revPBE+D3 relaxation, 2 runs (8 atoms): 10 s (3×3×3 k-mesh, 6 steps) and 12 s (5×5×5 k-mesh, 3 steps) on 4 vCPUs (AMD EPYC).", "revPBE+D3 single point with band energies, 4 runs (8 atoms, 3×3×3 k-mesh): from 4 s (bands at 7 k-points) to 20 s (bands at 48 k-points) on 4 vCPUs (AMD EPYC), summing to 42 s.", "s-dftd3, D3 dispersion energies at several volumes (8 atoms): 1 s on 4 vCPUs (Intel Xeon).", "Together these used 4.7 vCPU-minutes."]}}